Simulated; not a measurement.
{"formula": "Nb5GeB2", "space_group": "I4/mcm", "property": "relaxed structure and formation energy", "method": {"name": "r²SCAN", "program": "dft", "known_error": "On alloys and other crystals with few anions or none in our tests, it missed measured formation enthalpies by 0.05 eV per atom and volumes by 1.5% on average. Its competing phases and elements may have used any of our builds. Put on one zero, their energies agreed within 0.13 meV per atom in nine of ten, but about one magnetic run in fifty ended in another state."}, "notes": ["A learned potential took the relaxation's first steps, and DFT finished it. No distortion of lower symmetry was looked for, except any that an order of spins or orbitals brings, so the crystal may be unstable against one.", "The hull is built from a list of measured and predicted phases of these elements, in the same method. Most of those were relaxed by a learned potential and then loosely by DFT, which in a few left the potential's cell as it was.", "In our tests the cohesive energies of 22 transition metals missed by 0.4 eV per atom on average, and a compound carries its elements' errors in proportion.", "The states at the Fermi level are averaged over about 0.1 eV.", "A label such as Nb1 counts that element's sites, in the structure's order.", "The formation energy is relative to bcc Nb, diamond Ge and α-rhombohedral B.", "Our list of phases has no other structure of this formula, so none was compared."], "structure": {"cell": {"a": 6.278, "c": 11.706}, "sites": [["Nb", "4c", 0, 0, 0], ["Nb", "16l", 0.1683, 0.6683, 0.1359], ["Ge", "4a", 0, 0, 0.25], ["B", "8h", 0.386, 0.886, 0]], "relaxed_in": "r²SCAN", "before_relaxation": {"source": "a calculated one, made by putting other elements into a structure from the Materials Project or the Crystallography Open Database and relaxing it with the learned potential PET-OMat", "space_group": "I4/mcm", "cell": {"a": 6.312, "c": 11.747}, "sites": [["Nb", "4c", 0, 0, 0], ["Nb", "16l", 0.168, 0.668, 0.1362], ["Ge", "4a", 0, 0, 0.25], ["B", "8h", 0.3856, 0.8856, 0]]}}, "values": {"formation_energy_eV_per_atom": -0.674, "energy_above_hull_meV_per_atom": 0, "cohesive_energy_eV_per_atom": 6.73, "band_gap_eV": 0.0, "states_at_fermi_level_per_eV_per_atom": 0.37, "unenhanced_sommerfeld_coefficient_mJ_per_K2_per_mol_of_atoms": 0.88, "density_g_per_cm3": 8.04, "volume_Å3_per_atom": 14.42, "magnetic_order": "none", "dimensions_of_bonding": 3, "is_polar": false, "nearest_neighbours_Å": {"B–B": 2.02, "Nb–B": 2.41, "Nb–Ge": 2.69}, "neighbours": {"Nb1": "4 B at 2.53 Å, 8 Nb at 2.83 Å and 2 Ge at 2.93 Å", "Nb2": "3 B (2 at 2.41 and 1 at 2.50 Å), 2 Ge at 2.69 Å and 11 Nb at 2.83 to 3.41 Å", "Ge": "10 Nb (8 at 2.69 and 2 at 2.93 Å)", "B": "1 B at 2.02 Å and 8 Nb (4 at 2.41, 2 at 2.50 and 2 at 2.53 Å)"}, "lowest_mixture_of_other_formulas": [{"formula": "Nb3B2", "space_group": "P4/mbm", "share_of_atoms": 0.625, "formation_energy_eV_per_atom": -0.713, "structure_is_from": "the Materials Project"}, {"formula": "Nb2Ge", "space_group": "Pnma", "share_of_atoms": 0.375, "formation_energy_eV_per_atom": -0.511, "structure_is_from": "Alexandria"}], "energy_above_that_mixture_meV_per_atom": -37}, "notes_on_the_results": {"notes": ["The relaxed crystal is itself among the listed phases, one built by analogy with a form of Ta₅GeB₂.", "No lower state came from starting with parallel spins."]}, "run_times": {"relaxation_and_ground_state": ["The learned potential PET-MAD, first guess at the structure, which DFT may not use (16 atoms): 16 s on 4 vCPUs (AMD EPYC).", "r²SCAN single point, 5 runs (16 atoms): from 11 s (36 k-points, spin-polarised) to 24 s (147 k-points, spin-polarised, light settings) on 4 vCPUs (AMD EPYC), summing to 88 s.", "r²SCAN relaxation (16 atoms, 200 k-points, 5 steps): 9 s on 16 vCPUs (AMD EPYC).", "r²SCAN single point with band energies (16 atoms, 200 k-points, bands at 112 k-points): 11 s on 16 vCPUs (AMD EPYC).", "Together these used 12 vCPU-minutes."]}}